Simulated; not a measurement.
{"formula": "YAl3N4", "space_group": "Cm", "property": "second-order optical susceptibility", "method": {"name": "r²SCAN perturbation theory to third order, for the electrons at low frequency with the ions held", "program": "The DFT code, with our own scripts for the figures over directions", "known_error": "In our tests on 17 crystals with gaps over 1.5 eV in r²SCAN, a main entry was typically 15% from the one measured with infrared light and at worst 3 times it, in NaNO₂, and small entries were far rougher."}, "notes": ["The response has local fields but no excitons, and keeps r²SCAN's own gap, which is about 3.1 eV on its k-mesh, though a mesh can miss the band edges.", "d is half of χ⁽²⁾, in Voigt's notation with x along a, y along b and z normal to both. Symmetry, and Kleinman's at low frequency, gives the entries that aren't listed, and all change sign in the inverted crystal.", "A powder's d is Kurtz and Perry's root mean square over orientations, which ignores phase matching. The largest d is a size, without its sign.", "The remaining notes are on the crystal's structure and ground state.", "The gap in r²SCAN is typically 20 to 30% too narrow, by our tests."], "structure": {"cell": {"a": 11.845, "b": 3.27, "c": 5.734, "beta": 118.32}, "sites": [["Y", "2a", 0, 0, 0], ["Al", "2a", 0.236, 0, 0.8851], ["Al", "2a", 0.4981, 0, 0.4855], ["Al", "2a", 0.7509, 0, 0.4139], ["N", "2a", 0.0531, 0, 0.6809], ["N", "2a", 0.3038, 0, 0.2897], ["N", "2a", 0.5733, 0, 0.2668], ["N", "2a", 0.7878, 0, 0.784]], "relaxed_in": "r²SCAN", "starting_structure": "an ordered model of a disordered alloy, made by putting other elements into a structure from the Materials Project or the Crystallography Open Database and relaxing it with the learned potential PET-OMat"}, "values": {"powder_d_pm_per_V": 7.64, "largest_d_with_pump_and_harmonic_polarised_alike_pm_per_V": 13.3, "light_polarised_for_that_d": "at θ = 55° from z and φ = 80° from x", "d_pm_per_V": {"d32": 11.1, "d13": 3.4, "d31": -3.21, "d12": 1.79, "d33": 0.19, "d11": 0.0}, "refractive_indices_for_light_polarised": {"at θ = 66° from z and φ = 180° from x": 2.199, "along b": 2.248, "at θ = 24° from z and φ = 0° from x": 2.273}, "miller_ratio_pm_per_V": 0.118}, "ground_state": {"method": "r²SCAN", "program": "dft", "energy_above_hull_meV_per_atom": 276, "magnetic_order": "none"}, "notes_on_the_results": {"notes": ["Miller's ratio is the powder's d over the cube of the mean linear susceptibility. The run bounds its own numerical error at 0.01 pm/V in an entry of d."]}, "run_times": {"this_property": ["r²SCAN DFPT Raman tensors and χ⁽²⁾ with their ground state (8 atoms, 75 k-points, 600-point k-mesh for the density and further k-points of its own for the field's response): 23 s on 16 vCPUs (AMD EPYC)."]}}